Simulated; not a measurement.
{"formula": "LaNiAg", "space_group": "Cmcm", "property": "optical response and colour of a metal", "method": {"name": "r²SCAN", "program": "dft", "known_error": "In our tests on 21 metals, its reflectance near 633 nm missed the measured one by 4 percentage points in the median, but by 19 to 28 in copper, TiN and AuAl₂, and in an earlier test by 38 in VN."}, "notes": ["The spectrum is that of independent particles, without local fields or spin–orbit coupling. The free electrons' damping isn't calculated, but taken as 0.1 eV. The transitions between bands are smeared by 0.1 eV, and their lifetimes, which would smooth peaks and dips, are left out.", "A reflectance is a flat surface's at normal incidence, and the colour is that of its mirror reflection in daylight. They and ε are means over polarisations. The film is free-standing and has that mean ε, and the sunlight is AM1.5G. The sphere is far smaller than the wavelength, and a value for a range is a mean over photon energy.", "r²SCAN puts the filled d bands of Ag too high, so any transitions from them begin too low, in a true metal by some tenths of an eV. r²SCAN misplaces the f levels of La, so the transitions from or to them are unreliable.", "The lowest plasmon is taken as the first energy at which ε₁ rises through zero with an ε₂ under 2, or under 5 if that zero is sharp. The strongest peak of energy loss can lie far higher. Over 8 eV ε₁ often grazes zero, so the plasmon can be many eV wide, and another zero could have counted. Its energy hasn't been tested against measurement."], "values": {"unscreened_plasma_energy_of_free_electrons_eV": 3.86, "least_unscreened_plasma_energy_over_polarisations_eV": 3.39, "polarisation_of_plasmon_and_onset": "along c", "lowest_plasmon_eV": 10.52, "interband_onset_eV": null, "reflectance_percent": {"450 nm": 50, "550 nm": 53, "633 nm": 52, "650 nm": 53}, "permittivity_at_633_nm": {"ε1": -1.5, "ε2": 16}, "interband_ε2": {"0.5 eV": 37, "0.75 eV": 41, "1 eV": 31, "1.25 eV": 28, "1.5 eV": 25, "2 eV": 16, "3 eV": 9.9, "5 eV": 6.1}, "plasmonic_quality_−ε1/ε2_at_633_nm": 0.09, "colour_CIELAB": {"L*": 78, "a*": -2, "b*": 2, "C*": 3}, "sunlight_absorbed_by_an_opaque_piece_percent": 43, "daylight_through_a_10_nm_film_percent": 26, "width_of_hyperbolic_range_eV": 0.0, "absorption_of_a_small_sphere_in_water_um2_per_um3": {"400 to 700 nm": 19, "700 to 1350 nm": 5.6}, "mean_interband_ε2_from_800_to_2500_nm": 32}, "structure": {"cell": {"a": 3.832, "b": 17.043, "c": 3.904}, "sites": [["La", "4c", 0, 0.1019, 0.25], ["Ni", "4c", 0, 0.4582, 0.25], ["Ag", "4c", 0, 0.2898, 0.25]], "relaxed_in": "r²SCAN", "starting_structure": "a calculated one from the Alexandria database"}, "ground_state": {"method": "r²SCAN", "program": "dft", "energy_above_hull_meV_per_atom": 19, "magnetic_order": "none"}, "notes_on_the_results": {"notes": ["The free electrons' plasma energy is 3.86 eV (4.0 along a, 3.4 along b and 4.2 along c). The plasmon is given for light polarised along c, where the crystal conducts best. With the transitions between bands, the lowest plasmon lies at 10.52 eV, where that polarisation's ε₁ rises through zero and ε₂, with the free electrons' part, is 0.91.", "For light polarised along c, the ε₂ of the transitions between bands is already over 1 at 0.3 eV, the lowest energy that is looked at, so no onset is given. A clear window, in which it stays under 1 just above the plasmon, is looked for only where the plasmon lies under 5 eV.", "At 633 nm, by axis, ε is −1.9 + 19i along a, 0.45 + 14i along b and −2.9 + 17i along c. Depending on the polarisation, it reflects 55% along a, 47% along b and 54% along c, a contrast of 8 points.", "The absorption of a small sphere of it in water has no strong, clear peak between 0.5 and 5 eV, but rises to 88 μm² per μm³ by 5 eV. The sphere's plasmon needs ε₁ near −3.5 and a small ε₂.", "From 2.82 eV to 3.58 eV, ε₁ is negative for one polarisation and positive for another, and that is the widest of several such stretches. But to count as hyperbolic it has to be larger in size than ε₂ in both, and no such range is 0.05 eV wide. Within that stretch it comes nearest at 3.08 eV, where ε is −0.47 + 8.8i along a, 1.5 + 11i along b and −2.7 + 10i along c."]}, "run_times": {"this_property": ["r²SCAN single point with independent-particle optics (6 atoms, 560 k-points, 280-point k-mesh for the optics, 121 bands, k·p interpolation between the k-points): 88 s on 4 vCPUs (AMD EPYC)."]}}